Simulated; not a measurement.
{"formula": "Fe3Co4Ge", "space_group": "P4/mmm", "property": "surface energy and work function", "of": {"face": "(1 0 1)", "termination": "half a plane of FeGe, with 2 Co at 0.82 Å beneath it as cut"}, "method": {"name": "r²SCAN on a slab", "program": "dft", "known_error": "In our r²SCAN tests on four faces of Fe and Ni, work functions were 0.25 to 1.0 eV too low, and Fe's mean surface energy matched measurement; other magnets' are untested."}, "notes": ["The slab was started in the crystal's magnetic order, and no other was tried at the face.", "The surface stress is rough: in our test on one face of a metal, it went from 0.8 to 1.9 N/m with the mesh and the thickness.", "The moments are sizes, for each element's outermost atoms, however deep those lie. Each is within a sphere whose radius is about 0.4 of its atom's shortest bond, so a change in that bond at the face changes the value by that alone.", "The cut leaves half of one plane on each side, and a face that ends in a whole plane can have very different values.", "The cut breaks 28.5 Fe–Co (2.45 to 2.48 Å), 21.4 Co–Co (2.80 to 2.89 Å), 14.2 Co–Ge (2.48 Å), 10.7 Fe–Fe (2.85 Å) and 10.7 Fe–Ge (2.85 Å) bonds per nm², for the two new faces together.", "The slab is bare and stoichiometric. A learned potential (PET-OMat) chose its cut and starting positions, from which r²SCAN relaxed it. A reconstruction may have been missed, and no other thickness was tried.", "The remaining notes are on the crystal's structure and ground state.", "r²SCAN puts the magnetic metals Cr, Fe and Co too low in energy beside many of their compounds, so one that has been made can seem unstable, most of all where that element is among its competing phases.", "r²SCAN can give a metal moments that are too large, or that the real one lacks, and can choose the wrong order."], "structure": {"cell": {"a": 4.029, "c": 5.691}, "sites": [["Fe", "1a", 0, 0, 0], ["Fe", "1b", 0, 0, 0.5], ["Fe", "1c", 0.5, 0.5, 0], ["Co", "4i", 0, 0.5, 0.2458], ["Ge", "1d", 0.5, 0.5, 0.5]], "relaxed_in": "r²SCAN", "starting_structure": "a calculated one from the Alexandria database", "slab": {"atoms": 64, "thickness_A": 13.2, "surface_cell": {"a": 6.97, "b": 8.06, "gamma": 90.0}}}, "values": {"surface_energy_J_per_m2": 2.72, "work_function_eV": 4.39, "tensile_surface_stress_averaged_over_directions_N_per_m": 2.4, "outer_atoms_move_out_from_slab_middle_A": {"Fe": -0.14, "Ge": -0.15}, "moment_within_spheres_of_topmost_atoms_μB": {"Fe": 3.19, "Co": 1.81}, "their_moment_within_spheres_in_the_crystal_μB": {"Fe": 3.15, "Co": 1.78}}, "ground_state": {"method": "r²SCAN", "program": "dft", "energy_above_hull_meV_per_atom": 6, "magnetic_order": "ferromagnetic"}, "notes_on_the_results": {"notes": ["Another cut of this face gives 2.64 J/m², as the mean of its two sides.", "Another cut of this face gives 2.59 J/m², as the mean of its two sides."]}, "run_times": {"this_property": ["The learned potential PET-OMat, first guess at the structure, which DFT may not use (8 atoms): 8 s on 4 vCPUs (AMD EPYC).", "The learned potential PET-OMat, screening and relaxations of candidate slabs, 4 runs (at most 96 atoms): from 26 s (1 face) to 1.7 min (13 faces) on 16 vCPUs, summing to 3.5 min.", "r²SCAN relaxation in a fixed cell, 2 runs (spin-polarised, cell with vacuum, 5 steps): 77 s (16 atoms, 81 k-points) and 2.4 min (24 atoms, 63 k-points) on 4 vCPUs.", "r²SCAN single point, 4 runs (spin-polarised): from 98 s (16 atoms, 196 k-points, cell with vacuum) to 3.8 min (24 atoms, 140 k-points, cell with vacuum) on 4 vCPUs, summing to 10 min.", "r²SCAN relaxation in a fixed cell, 4 runs (spin-polarised, cell with vacuum): from 39 s (32 atoms, 49 k-points, 4 steps) to 11 min (64 atoms, 30 k-points, 6 steps) on 16 vCPUs, summing to 29 min.", "r²SCAN single point, 7 runs (spin-polarised): from 53 s (8 atoms, 2,240 k-points) to 8.4 min (64 atoms, 56 k-points, cell with vacuum) on 16 vCPUs, summing to 18 min.", "Together these used 14 vCPU-hours.", "These runs were for 6 cuts of its faces together."]}}